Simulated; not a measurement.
{"property": "hyperfine couplings of a paramagnetic defect, as ESR and ENDOR would see them", "host": "zinc-blende GaP", "formula": "GaP", "defect": "N on a site of P next to S on a site of P", "symbol": "N_P–S_P", "charge": 0, "spin_S": "1/2", "method": "Every coupling is calculated by DFT, and not measured, in the plane-wave PAW program VASP 6.6.1 (a patched build), with the tensors as in Szász, Hornos, Marsman and Gali (Phys. Rev. B 88, 075202). Each is under its method's name: the screened hybrid HSE06; DD-PBE0, an unscreened hybrid with a share of 1/ε∞ = 0.107 of exact exchange (with ε∞ from r²SCAN in our DFT code); the meta-GGA r²SCAN; or the GGA PBEsol. With less exact exchange a trapped carrier tends to spread further. The cell has 216 sites, on r²SCAN's lattice from our DFT code, with one mean-value k-point, a cutoff of 400 eV and the PAW files Ga_GW, N, P_GW and S_GW. The starting structure and the spin came from an earlier search over sites, shapes and spins, in r²SCAN and HSE06 in our DFT code. HSE06 relaxed it at that spin, aiming at forces under 0.05 eV/Å. Each method was then made self-consistent at that one structure and spin, from HSE06's orbitals. To show the one k-point's error, which is probably smaller in the hybrids, PBEsol was also run on a 2×2×2 Monkhorst–Pack mesh. The contact term includes VASP's perturbative term for the core's polarisation at N, which VASP finds with a GGA's potential in every method. It leaves out the frozen core's polarisation at Ga, P and S. No quadrupole coupling is given for Ga, as the field gradient there depends too much on the PAW file or on spin–orbit coupling. The calculation is scalar-relativistic, with no spin–orbit coupling, and so has no g shift and no orbital term. It has no vibrations either. Nuclear spins, moments and abundances are from EasySpin's table, after Stone (IAEA INDC(NDS)-0658 and 0650).", "lab_check": "For nuclei other than transition-metal guests' own, the method passed its check against 73 measured couplings of 45 centres: HSE06's median error in a coupling's size was 7%, with 65 within 30%. DD-PBE0's was 7%, r²SCAN's 10% and PBEsol's 19%. HSE06's median error in 16 measured quadrupole couplings' sizes was 8%, and 58 of 71 centres had the point group of their source's model. Signs weren't checked, and many of the measured values were read from abstracts or from others' tables. Another 8 measured centres have no finished calculation.", "known_error": "In tests in HSE06 on a few centres, the largest coupling of the atom with the most spin changed by up to 7% in a cell twice as large (5 centres, in SiC, AlN, Si₃N₄ and HfO₂), by up to 3% with a higher cutoff and finer grids (9 centres), and by under 1% when relaxed further (10). In the first two of those tests, weaker couplings changed by up to 11% and 6%. All of those were at the Γ point. For five more centres in smaller cells of InGaZnO₄, In₂O₃ and ZnO, three of them at a mean-value point, the higher cutoff and finer grids changed none by over 4%. In narrower gaps the spin reaches further, and the errors are larger: for Se⁺ in Si, in PBEsol, 512 sites on a mesh changed the nearest Si's coupling by about 20%, and a weaker one by over a factor of two. Each PAW file was tested on a few small radicals or free ions, against all-electron X2C in PySCF in the same functional, with the coupling's operator by our own code. Each isotope below has VASP's error in a for the worst test with s-like spin, and for the worst with pure p or d spin, whose a comes from polarisation alone, where there was such a test. Those errors are percentages of the all-electron HSE06 value, and a positive one lies on the side away from zero. With p or d spin, much of r²SCAN's and PBEsol's difference from HSE06 in a is this error in the core's treatment, so b and the atoms' spins compare the functionals more fairly. The field gradients weren't tested in that way. Quadrupole couplings of B, Zn, Ga, Ge and In may be somewhat off. Searching 61 defects again, with three times the random moves, found a lower state at 7 of their 183 stable charges (4%).", "definitions": "Couplings are for H = S·A·I, with the state's whole spin S, and include the sign of the isotope's magnetic moment. The isotropic part a is the contact term. The axial part b is half of the dipolar principal value of largest size, so an axial tensor has a + 2b along its axis and a − b across it. At g = 2, 28.0 MHz splits a line by 1 mT. Vzz is the electric field gradient's principal value of largest size, and η is |Vxx − Vyy|/|Vzz|. In the methods other than HSE06, b and Vzz are from the principal values whose axes lie nearest to HSE06's. An atom's spin is the net spin, in electrons, of all the space that is nearer to it than to any other atom, so a vacancy's is shared among its neighbours. The parts by angular momentum are those within its PAW sphere, which misses much of a diffuse orbital and can take in some of a neighbour's. Places are in Å from the defect's middle. They and the axes are in the Cartesian frame of the primitive cell below. A small v is a vacancy.", "notes": ["In the search this charge was never the lowest, at any Fermi level in the gap, so it would be seen only out of equilibrium, as after light or irradiation."], "structure_in_HSE06": {"in_words": "One S lies on a 4-fold site of P, with 4 Ga at 2.40 to 2.59 Å. One N lies on a 4-fold site of P, with 4 Ga at 2.03 to 2.05 Å. Those two atoms are 4.02 Å apart.", "atoms_as_element_x_y_z_spin": ["S 1.42 1.42 -0.02 0.06", "N -1.42 -1.42 0.02 0.09", "Ga -2.58 -2.58 -1.18 0.05", "Ga -2.55 -0.18 1.16 0.04", "Ga -0.18 -2.55 1.16 0.04", "Ga -0.22 -0.24 -1.14 0.21", "Ga 2.78 0.01 1.38 0.00", "Ga 0.01 2.78 1.38 0.00", "Ga 2.82 2.81 -1.39 0.04"]}, "spin_on_all_atoms_by_element": {"HSE06": {"Ga": 0.55, "N": 0.1, "P": 0.3, "S": 0.06}, "DD-PBE0": {"Ga": 0.53, "N": 0.09, "P": 0.32, "S": 0.05}, "r²SCAN": {"Ga": 0.52, "N": 0.1, "P": 0.33, "S": 0.06}, "PBEsol": {"Ga": 0.52, "N": 0.09, "P": 0.34, "S": 0.05}, "PBEsol on the mesh": {"Ga": 0.52, "N": 0.09, "P": 0.35, "S": 0.05}}, "isotopes": {"¹⁴N": {"I": "1", "γ/2π_MHz/T": 3.078, "Q_barn": 0.02044, "natural_abundance_percent": 99.632, "tests_on_radicals": {"with s-like spin": {"all_electron_a_in_HSE06_MHz": 127, "VASP's_error_percent": {"HSE06": 2, "r²SCAN": 13, "PBEsol": 5}}, "with pure p spin": {"all_electron_a_in_HSE06_MHz": 26.2, "VASP's_error_percent": {"HSE06": 6, "r²SCAN": 67, "PBEsol": 22}}, "VASP's_error_in_b_in_HSE06_percent": 3}}, "³³S": {"I": "3/2", "γ/2π_MHz/T": 3.272, "Q_barn": -0.0678, "natural_abundance_percent": 0.76, "tests_on_radicals": {"with s-like spin": {"all_electron_a_in_HSE06_MHz": 230, "VASP's_error_percent": {"HSE06": 1, "r²SCAN": -3, "PBEsol": 3}}, "with pure p spin": {"all_electron_a_in_HSE06_MHz": 34.3, "VASP's_error_percent": {"HSE06": -1, "r²SCAN": -18, "PBEsol": 18}}, "VASP's_error_in_b_in_HSE06_percent": 0}}, "⁶⁹Ga": {"I": "3/2", "γ/2π_MHz/T": 10.248, "Q_barn": 0.171, "natural_abundance_percent": 60.108, "tests_on_radicals": {"with s-like spin": {"all_electron_a_in_HSE06_MHz": 1783, "VASP's_error_percent": {"HSE06": 1, "r²SCAN": -4, "PBEsol": 1}}, "with pure p spin": {"all_electron_a_in_HSE06_MHz": -310, "VASP's_error_percent": {"HSE06": 6, "r²SCAN": 39, "PBEsol": 2}}, "VASP's_error_in_b_in_HSE06_percent": 3}}, "³¹P": {"I": "1/2", "γ/2π_MHz/T": 17.251, "natural_abundance_percent": 100.0, "tests_on_radicals": {"with s-like spin": {"all_electron_a_in_HSE06_MHz": 1159, "VASP's_error_percent": {"HSE06": 2, "r²SCAN": -4, "PBEsol": 3}}, "with pure p spin": {"all_electron_a_in_HSE06_MHz": 131, "VASP's_error_percent": {"HSE06": 14, "r²SCAN": -21, "PBEsol": 31}}, "VASP's_error_in_b_in_HSE06_percent": -1}}}, "about_the_shells": "No symmetry was imposed on the runs. The approximate point group has those of the crystal's operations that keep the nearby atoms within 0.07 Å (0.2 Å in a flexible network, if its bonds match), and the main spins and their couplings within 15%, in HSE06 or on a mesh if one was run. Spins and tensors are averaged over it, since the supercell and its k-point often have less symmetry than the defect. Where they split like nuclei by more than that, the group found is too low. A shell is the nuclei of one element that lie about as far from the defect's middle and whose principal values match within about 5% of the largest, by symmetry or by chance. Its values are their mean, and its place, neighbours and axis are those of one of them. Only the defect's own atoms, those with the most spin and the most strongly coupled are given, and none that lies nearly as close to the defect's image in the next cell. The values are for one frozen structure, whose spin can be gathered on fewer atoms than ESR finds. A real centre that hops or tunnels between like distortions shows their average, and one on another of the host's sites may differ.", "approximate_point_group": "Cs", "shells": [{"nucleus": "¹⁴N", "count": 1, "role": "the defect's own", "place_Å": "-1.42 -1.42 0.02", "from_the_nearest_atom_with_the_most_spin_Å": 2.05, "neighbours": "4 Ga at 2.03 to 2.05 Å", "spin_on_each_atom": {"HSE06": 0.095, "DD-PBE0": 0.091, "r²SCAN": 0.096, "PBEsol": 0.085, "PBEsol on the mesh": 0.09}, "spin_in_its_sphere_in_HSE06": {"s": 0.047, "p": 0.022}, "isotropic_a_MHz": {"HSE06": 155, "DD-PBE0": 146, "r²SCAN": 146, "PBEsol": 128, "PBEsol on the mesh": 140}, "core's_part_of_a_in_HSE06_MHz": 2.18, "axial_b_MHz": {"HSE06": 1.47, "DD-PBE0": 1.37, "r²SCAN": 1.43, "PBEsol": 1.14, "PBEsol on the mesh": 1.2}, "principal_values_in_HSE06_MHz": [158, 153, 153], "axis_of_b_in_HSE06": "0.62 0.62 -0.47", "quadrupole_coupling_eQVzz/h_MHz": {"HSE06": -0.22, "DD-PBE0": -0.2, "r²SCAN": -0.21, "PBEsol": -0.19, "PBEsol on the mesh": -0.17}, "η_in_HSE06": 0.03}, {"nucleus": "³³S", "count": 1, "role": "the defect's own", "place_Å": "1.42 1.42 -0.02", "from_the_nearest_atom_with_the_most_spin_Å": 2.59, "neighbours": "4 Ga at 2.40 to 2.59 Å", "spin_on_each_atom": {"HSE06": 0.058, "DD-PBE0": 0.054, "r²SCAN": 0.056, "PBEsol": 0.05, "PBEsol on the mesh": 0.047}, "spin_in_its_sphere_in_HSE06": {"s": 0.016, "p": 0.011, "d": 0.005}, "isotropic_a_MHz": {"HSE06": 86.3, "DD-PBE0": 78.0, "r²SCAN": 79.5, "PBEsol": 70.2, "PBEsol on the mesh": 57.2}, "axial_b_MHz": {"HSE06": 2.39, "DD-PBE0": 2.19, "r²SCAN": 2.25, "PBEsol": 1.82, "PBEsol on the mesh": 1.98}, "principal_values_in_HSE06_MHz": [91.0, 85.1, 82.6], "axis_of_b_in_HSE06": "0.44 0.44 0.79", "quadrupole_coupling_eQVzz/h_MHz": {"HSE06": 6.01, "DD-PBE0": 5.69, "r²SCAN": 5.65, "PBEsol": 5.17, "PBEsol on the mesh": 5.07}, "η_in_HSE06": 0.21}, {"nucleus": "⁶⁹Ga", "count": 1, "role": "the one with the most spin in HSE06", "place_Å": "-0.22 -0.24 -1.14", "neighbours": "1 N at 2.05 Å, 2 P at 2.43 to 2.44 Å and 1 S at 2.59 Å", "spin_on_each_atom": {"HSE06": 0.208, "DD-PBE0": 0.185, "r²SCAN": 0.192, "PBEsol": 0.157, "PBEsol on the mesh": 0.151}, "spin_in_its_sphere_in_HSE06": {"s": 0.133, "p": 0.037, "d": 0.01}, "isotropic_a_MHz": {"HSE06": 2219, "DD-PBE0": 1980, "r²SCAN": 2067, "PBEsol": 1606, "PBEsol on the mesh": 1563}, "axial_b_MHz": {"HSE06": 17.5, "DD-PBE0": 15.2, "r²SCAN": 17.1, "PBEsol": 12.8, "PBEsol on the mesh": 11.3}, "principal_values_in_HSE06_MHz": [2254, 2207, 2195], "axis_of_b_in_HSE06": "0.29 0.29 0.91"}, {"nucleus": "⁶⁹Ga", "count": 1, "place_Å": "-2.58 -2.58 -1.18", "from_the_nearest_atom_with_the_most_spin_Å": 3.33, "neighbours": "1 N at 2.03 Å and 3 P at 2.37 to 2.40 Å", "spin_on_each_atom": {"HSE06": 0.05, "DD-PBE0": 0.049, "r²SCAN": 0.047, "PBEsol": 0.045, "PBEsol on the mesh": 0.044}, "spin_in_its_sphere_in_HSE06": {"s": 0.02, "p": 0.02, "d": 0.002}, "isotropic_a_MHz": {"HSE06": 330, "DD-PBE0": 340, "r²SCAN": 340, "PBEsol": 313, "PBEsol on the mesh": 277}, "axial_b_MHz": {"HSE06": 8.26, "DD-PBE0": 7.65, "r²SCAN": 7.74, "PBEsol": 6.74, "PBEsol on the mesh": 7.04}, "principal_values_in_HSE06_MHz": [347, 323, 321], "axis_of_b_in_HSE06": "0.40 0.40 0.83"}, {"nucleus": "⁶⁹Ga", "count": 1, "place_Å": "2.82 2.81 -1.39", "from_the_nearest_atom_with_the_most_spin_Å": 4.31, "neighbours": "3 P at 2.34 to 2.35 Å and 1 S at 2.40 Å", "spin_on_each_atom": {"HSE06": 0.038, "DD-PBE0": 0.036, "r²SCAN": 0.036, "PBEsol": 0.035, "PBEsol on the mesh": 0.027}, "spin_in_its_sphere_in_HSE06": {"s": 0.012, "p": 0.018, "d": 0.003}, "isotropic_a_MHz": {"PBEsol": 194, "PBEsol on the mesh": 138}, "axial_b_MHz": {"HSE06": 7.86, "DD-PBE0": 7.32, "r²SCAN": 7.76, "PBEsol": 6.75, "PBEsol on the mesh": 5.58}, "principal_values_in_HSE06_MHz": [211, 189, 187], "axis_of_b_in_HSE06": "-0.41 -0.41 0.82"}, {"nucleus": "³¹P", "count": 2, "place_Å": "1.33 -1.31 -2.68", "from_the_nearest_atom_with_the_most_spin_Å": 2.43, "neighbours": "4 Ga at 2.35 to 2.43 Å", "spin_on_each_atom": {"HSE06": 0.046, "DD-PBE0": 0.044, "r²SCAN": 0.045, "PBEsol": 0.039, "PBEsol on the mesh": 0.039}, "spin_in_its_sphere_in_HSE06": {"s": 0.005, "p": 0.017, "d": 0.002}, "isotropic_a_MHz": {"HSE06": 113, "DD-PBE0": 102, "r²SCAN": 102, "PBEsol": 79.9, "PBEsol on the mesh": 84.1}, "axial_b_MHz": {"HSE06": 11.2, "DD-PBE0": 11.0, "r²SCAN": 10.8, "PBEsol": 9.68, "PBEsol on the mesh": 9.47}, "principal_values_in_HSE06_MHz": [135, 103, 101], "axis_of_b_in_HSE06": "-0.57 0.59 0.57"}, {"nucleus": "⁶⁹Ga", "count": 2, "caution": "Some of these results are doubtful; see the notes after them.", "place_Å": "-2.55 -0.18 1.16", "from_the_nearest_atom_with_the_most_spin_Å": 3.28, "neighbours": "1 N at 2.03 Å and 3 P at 2.39 to 2.42 Å", "spin_on_each_atom": {"HSE06": 0.037, "DD-PBE0": 0.036, "r²SCAN": 0.033, "PBEsol": 0.033, "PBEsol on the mesh": 0.039}, "spin_in_its_sphere_in_HSE06": {"s": 0.006, "p": 0.011, "d": 0.003}, "isotropic_a_MHz": {"HSE06": 109, "DD-PBE0": 120, "r²SCAN": 117, "PBEsol": 102, "PBEsol on the mesh": 160}, "axial_b_MHz": {"HSE06": 4.23, "DD-PBE0": 4.15, "r²SCAN": 3.79, "PBEsol": 3.9, "PBEsol on the mesh": 4.2}, "principal_values_in_HSE06_MHz": [118, 106, 104], "axis_of_b_in_HSE06": "-0.46 0.54 0.70", "notes_on_the_results": {"caution": ["Between the one k-point and the mesh, PBEsol differs by over a third in this shell's largest hyperfine coupling, so every method is rough there."]}}, {"nucleus": "⁶⁹Ga", "count": 1, "caution": "Some of these results are doubtful; see the notes after them.", "place_Å": "-5.40 -5.41 -1.37", "from_the_nearest_atom_with_the_most_spin_Å": 7.33, "neighbours": "4 P at 2.36 to 2.37 Å", "spin_on_each_atom": {"HSE06": 0.013, "DD-PBE0": 0.014, "r²SCAN": 0.014, "PBEsol": 0.015, "PBEsol on the mesh": 0.011}, "spin_in_its_sphere_in_HSE06": {"s": 0.005, "p": 0.005, "d": 0.001}, "isotropic_a_MHz": {"HSE06": 87.0, "DD-PBE0": 95.6, "r²SCAN": 95.2, "PBEsol": 103, "PBEsol on the mesh": 67.7}, "axial_b_MHz": {"HSE06": 2.23, "DD-PBE0": 2.2, "r²SCAN": 2.42, "PBEsol": 2.11, "PBEsol on the mesh": 1.69}, "principal_values_in_HSE06_MHz": [91.5, 85.4, 84.2], "axis_of_b_in_HSE06": "0.25 0.25 0.94", "notes_on_the_results": {"caution": ["Between the one k-point and the mesh, PBEsol differs by over a third in this shell's largest hyperfine coupling, so every method is rough there."]}}], "agreement_between_methods": {"about": "Each is against HSE06. The overlap is 1 − Σ|s − s′|/Σ(|s| + |s′|) over all atoms, and is 1 where their spins are the same. The counts and the mean are over the shells above that have a principal value of 5 MHz or more in HSE06, and the mean is of the changes' sizes, in the principal value whose axis lies nearest to that of HSE06's largest.", "DD-PBE0": {"overlap_of_the_atoms'_spins": 0.96, "shells_with_the_same_sign_of_a": "8 of 8", "same_strongest_shell": true, "mean_change_in_the_largest_principal_value_percent": 7}, "r²SCAN": {"overlap_of_the_atoms'_spins": 0.96, "shells_with_the_same_sign_of_a": "8 of 8", "same_strongest_shell": true, "mean_change_in_the_largest_principal_value_percent": 6}, "PBEsol": {"overlap_of_the_atoms'_spins": 0.9, "shells_with_the_same_sign_of_a": "8 of 8", "same_strongest_shell": true, "mean_change_in_the_largest_principal_value_percent": 15}}, "host_crystal": {"space_group": "F-43m", "primitive_cell_Å": ["2.7260 -2.7260 0.0000", "-2.7260 0.0000 -2.7260", "2.7260 2.7260 0.0000"], "supercell_matrix": [[-3, -6, -3], [-3, 0, 3], [-3, 0, -3]], "nearest_image_Å": 16.4}, "run_times": ["a rough start in PBEsol or PBEsol+U, an HSE06 relaxation, and the couplings in HSE06 and then in the three other methods, and in PBEsol on a mesh, in VASP (216 atoms): 11,434 s on 32 vCPUs (AMD EPYC)."]}